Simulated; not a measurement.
{"formula": "Bi3PdO7", "space_group": "C222_1", "property": "relaxed structure and formation energy", "method": {"name": "r²SCAN", "program": "dft", "known_error": "On oxides and halides in our tests, it missed measured formation enthalpies by 0.07 eV per atom and volumes by 1% on average. Its competing phases and elements may have used any of our builds. Put on one zero, their energies agreed within 0.13 meV per atom in nine of ten, but about one magnetic run in fifty ended in another state."}, "notes": ["A learned potential took the relaxation's first steps, and DFT finished it. No distortion of lower symmetry was looked for, except any that an order of spins or orbitals brings, so the crystal may be unstable against one.", "The values with spin–orbit coupling rest on a further run, with no atom moved. All the others leave it out. In our tests on four compounds of Pb, formation energies lay 0.12 eV per atom below measured enthalpies on average without the coupling, and 0.03 below with it.", "The hull is built from a list of measured and predicted phases of these elements, in the same method. Most of those were relaxed by a learned potential and then loosely by DFT, which in a few left the potential's cell as it was.", "In our tests the cohesive energies of 22 transition metals missed by 0.4 eV per atom on average, and a compound carries its elements' errors in proportion.", "Without spin–orbit coupling, which lowers free atoms of Tl, Pb, Bi and Po, the cohesive energy is too high.", "The states at the Fermi level are averaged over about 0.1 eV.", "A label such as Bi1 counts that element's sites, in the structure's order.", "Our list of phases has no other structure of this formula, so none was compared."], "values": {"formation_energy_eV_per_atom": -0.987, "energy_above_hull_meV_per_atom": 62, "cohesive_energy_eV_per_atom": 3.79, "band_gap_eV": 0.0, "states_at_fermi_level_per_eV_per_atom": 0.42, "unenhanced_sommerfeld_coefficient_mJ_per_K2_per_mol_of_atoms": 0.99, "density_g_per_cm3": 9.1, "volume_Å3_per_atom": 14.02, "magnetic_order": "none", "formation_energy_with_spin_orbit_eV_per_atom": -0.852, "band_gap_with_spin_orbit_eV": 0.0, "states_at_fermi_level_with_spin_orbit_per_eV_per_atom": 0.41, "dimensions_of_bonding": 3, "is_polar": false, "nearest_neighbours_Å": {"Pd–O": 2.0, "Bi–O": 2.23}, "neighbours": {"Bi1": "6 O (2 at 2.39, 2 at 2.43 and 2 at 2.44 Å)", "Bi2": "7 O at 2.23 to 2.50 Å", "Pd": "6 O (2 at 2.00, 2 at 2.02 and 2 at 2.03 Å) [PdO₆ octahedron, angles 80 to 97°]", "O1 and O3": "4 Bi at 2.23 to 2.44 Å", "O2": "2 Pd at 2.02 Å (138° apart) and 2 Bi at 2.50 Å", "O4": "1 Pd at 2.00 Å and 2 Bi at 2.32 and 2.36 Å", "O5": "1 Pd at 2.03 Å and 3 Bi (1 at 2.27, 1 at 2.43 and 1 at 2.47 Å)"}, "shortest_distances_of_other_pairs_Å": {"Bi–Pd": 3.55, "Bi–Bi": 3.6, "Pd–Pd": 3.77}, "lowest_mixture_of_other_formulas": [{"formula": "Bi3Pd3O11", "space_group": "Pn-3", "share_of_atoms": 0.515, "formation_energy_eV_per_atom": -0.884, "structure_is_by_analogy": true}, {"formula": "Bi4O7", "space_group": "P-1", "share_of_atoms": 0.333, "formation_energy_eV_per_atom": -1.197, "structure_is_from": "the Materials Project"}, {"formula": "Bi2O3", "space_group": "P2_1/c", "share_of_atoms": 0.151, "formation_energy_eV_per_atom": -1.284, "structure_is_from": "the Materials Project"}], "energy_above_that_mixture_meV_per_atom": 62}, "structure": {"cell": {"a": 7.778, "b": 10.531, "c": 7.53}, "sites": [["Bi", "4a", 0.0348, 0, 0], ["Bi", "8c", 0.2335, 0.2683, 0.7585], ["Pd", "4a", 0.4986, 0, 0], ["O", "4b", 0, 0.1368, 0.25], ["O", "4b", 0, 0.5684, 0.25], ["O", "4b", 0, 0.8546, 0.25], ["O", "8c", 0.1822, 0.369, 0.0334], ["O", "8c", 0.2013, 0.3777, 0.4699]], "relaxed_in": "r²SCAN", "before_relaxation": {"source": "a calculated one from the Alexandria database", "space_group": "C222_1", "cell": {"a": 7.834, "b": 10.666, "c": 7.617}, "sites": [["Bi", "4a", 0.0291, 0, 0], ["Bi", "8c", 0.2331, 0.2686, 0.7563], ["Pd", "4a", 0.4988, 0, 0], ["O", "4b", 0, 0.1363, 0.25], ["O", "4b", 0, 0.5704, 0.25], ["O", "4b", 0, 0.8562, 0.25], ["O", "8c", 0.1871, 0.3703, 0.0307], ["O", "8c", 0.2021, 0.377, 0.4727]]}}, "notes_on_the_results": {"notes": ["Through its 6 O, Bi1 shares edges with 6 Bi and 1 Pd, and corners with 4 Bi (Bi–O–Bi 110 to 118°). Through its 7 O, Bi2 shares edges with 5 Bi and 2 Pd, and corners with 3 Bi and 2 Pd. Through its 6 O, Pd shares edges with 5 Bi, and corners with 4 Bi and 2 Pd (Pd–O–Pd 138°).", "The formation energy is relative to rhombohedral Bi, fcc Pd (ferromagnetic in r²SCAN, unlike the real metal; the moments lower that metal by about 10 meV per Pd atom) and O₂ molecules.", "The relaxed crystal is itself among the listed phases, one from Alexandria.", "No lower state came from starting with parallel or opposed spins. The relaxation ended with a net 0.44 μB in its cell of 22 atoms, which counts as only a trace, so the final run had no spin."]}, "run_times": {"relaxation_and_ground_state": ["The learned potential PET-MAD, first guess at the structure, which DFT may not use (22 atoms): 16 s on 4 vCPUs (AMD EPYC).", "r²SCAN single point, 2 runs (22 atoms): 27 s (108 k-points, light settings) and 50 s (36 k-points, spin-polarised) on 4 vCPUs (AMD EPYC).", "r²SCAN single point, 8 runs: from 12 s (22 atoms, 180 k-points, light settings) to 54 s (44 atoms, 90 k-points, spin-polarised, light settings) on 16 vCPUs (AMD EPYC), summing to 4.1 min.", "r²SCAN relaxation, 2 runs (22 atoms, 128 k-points, spin-polarised, 6 steps): 53 to 68 s each on 16 vCPUs (AMD EPYC).", "r²SCAN single point with band energies (22 atoms, 144 k-points, bands at 140 k-points): 34 s on 16 vCPUs (AMD EPYC).", "r²SCAN single point with density of states (22 atoms, 64 k-points, 512-point k-mesh for the density of states): 25 s on 16 vCPUs (AMD EPYC).", "r²SCAN+SOC single point with density of states (22 atoms, 64 k-points, 512-point k-mesh for the density of states): 61 s on 16 vCPUs (AMD EPYC).", "Together these used 2.3 vCPU-hours."]}}